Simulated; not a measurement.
{"formula": "ScZrIn2", "space_group": "Cmmm", "property": "plasma frequency and Fermi velocity", "method": {"name": "r²SCAN", "program": "The DFT code and BoltzTraP2 26.3.1", "known_error": "In our tests on 28 metals, its plasma frequencies missed the measured ones by 13% in the median and were mostly too high, most of all in the magnets Fe and FeSn, at 1.7 and 2.6 times the measured."}, "notes": ["BoltzTraP2 interpolated the bands from 1892 irreducible k-points. The sums over the Fermi surface are at 300 K, without spin–orbit coupling. The plasma frequency is Drude's, unscreened. All electrons are taken to have one mean free path λ, which isn't calculated. Correlations that make electrons heavier are left out.", "These are the figures of the magnetic order that is given, and can change much with that order.", "The remaining notes are on the crystal's structure and ground state.", "r²SCAN can give a metal moments that are too large, or that the real one lacks, and can choose the wrong order."], "caution": "The crystal's structure or ground state is in some doubt; see the notes after the results.", "values": {"plasma_frequency_eV": 3.39, "rms_fermi_velocity_1e5_m_per_s": 4.39, "resistivity_times_mean_free_path_1e-16_ohm_m2": 20.7, "lowest_plasma_frequency_eV": 2.21, "highest_plasma_frequency_eV": 4.17, "resistivity_times_mean_free_path_along_best_axis_1e-16_ohm_m2": 13.5, "resistivity_times_mean_free_path_along_worst_axis_1e-16_ohm_m2": 44.6}, "structure": {"cell": {"a": 6.345, "b": 8.845, "c": 3.15}, "sites": [["Sc", "2a", 0, 0, 0], ["Zr", "2b", 0.5, 0, 0], ["In", "4f", 0.25, 0.25, 0.5]], "relaxed_in": "r²SCAN", "starting_structure": "a calculated one from the Alexandria database"}, "ground_state": {"method": "r²SCAN", "program": "dft", "energy_above_hull_meV_per_atom": 10, "magnetic_order": "antiferromagnetic", "kind_of_order_is_decided_in_this_method": false}, "notes_on_the_results": {"notes": ["The plasma frequency is 4.17 eV along c, 3.48 along a and 2.21 along b, with a root mean square of 3.39. On their own k-mesh, these sums have 0.50 states per eV and atom at the Fermi level.", "The resistivity times λ is 13.5 × 10⁻¹⁶ Ω m² along c, 20.5 along a and 44.6 along b, with a harmonic mean of 20.7.", "The remaining notes are on the crystal's structure and ground state.", "Another structure of this formula, one from Alexandria in space group P4/mmm, lies 8 meV per atom below the crystal.", "The magnetic order is undecided, since the lowest states are too close to rank with confidence."]}, "run_times": {"this_property": ["r²SCAN single point with band energies, 11 runs (16 atoms, 612 k-points, spin-polarised): from 52 s (bands at 54 k-points) to 2.9 min (bands at 631 k-points) on 16 vCPUs, summing to 20 min.", "BoltzTraP2, band interpolation and Boltzmann transport, 5 runs (16 atoms, 24 bands): from 6 s (54 irreducible k-points) to 35 s (1,892 irreducible k-points) on 4 vCPUs (AMD EPYC), summing to 69 s.", "Together these used 5.3 vCPU-hours."]}}